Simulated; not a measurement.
{"formula": "Mg3Si2As4", "space_group": "C2/c", "property": "band gap under pressure", "method": {"name": "r²SCAN, from cells of slightly less and more volume with the shape and atoms relaxed, at 0 K", "program": "dft", "known_error": "In our tests of r²SCAN on nine mostly stiff crystals without moments, the gap's dE/d ln V was on average 1.0 eV from the measured one and its dE/dP 7 meV per GPa, though a soft crystal's error per GPa can be many times that."}, "caution": "Some of these results are doubtful; see the notes after them.", "values": {"gap_slope_with_pressure_meV_per_GPa": 15.3, "gap_slope_with_log_volume_eV": -0.88, "least_direct_gap_slope_with_log_volume_eV": -1.28, "hydrostatic_bulk_modulus_GPa": 57.6}, "structure": {"cell": {"a": 8.523, "b": 15.453, "c": 6.659, "beta": 122.87}, "sites": [["Mg", "4e", 0, 0.0562, 0.25], ["Mg", "4e", 0, 0.3248, 0.25], ["Mg", "4e", 0, 0.5636, 0.25], ["Si", "8f", 0.1605, 0.1764, 0.8474], ["As", "8f", 0.2468, 0.3073, 0.7474], ["As", "8f", 0.2479, 0.4448, 0.2619]], "relaxed_in": "r²SCAN", "starting_structure": "a guess, made by putting other elements into another crystal's structure, and relaxing or resizing it with learned potentials"}, "ground_state": {"method": "r²SCAN", "program": "dft", "energy_above_hull_meV_per_atom": 79, "band_gap_eV": 1.04, "magnetic_order": "none"}, "notes_on_the_results": {"notes": ["With 2% less and more volume (steps of 0.02 in ln V), and the shape and atoms relaxed, the pressure changes by +1.21 and −1.09 GPa, which is a bulk modulus of 57.6 GPa. Each 1% of volume changes a by 0.37%, b by 0.36% and c by 0.31%, and the angles too.", "The r²SCAN gap changes by +16 meV when squeezed and by −19 meV when stretched, so dE/d ln V is −0.88 eV and dE/dP is 15.3 meV per GPa.", "The least direct gap changes by +27 meV when squeezed and by −24 meV when stretched, so its dE/d ln V is −1.28 eV and its dE/dP is 22.2 meV per GPa.", "A slope of under 1 eV in the volume is within the method's error, so even its sign is unsure.", "The remaining notes are on the crystal's structure and ground state.", "At its size, the gap in r²SCAN is typically 20 to 40% too narrow, by our tests, and can be under half the real one."]}, "run_times": {"this_property": ["r²SCAN relaxation in a fixed cell, 7 runs (18 atoms, 120 k-points): from 15 s to 52 s (both of those: 4 steps) on 16 vCPUs, summing to 4.5 min.", "r²SCAN single point with band energies, 3 runs (18 atoms, 36 k-points, bands at 62 k-points): 14 to 20 s each on 16 vCPUs (Intel Xeon), summing to 53 s.", "Together these used 87 vCPU-minutes."]}}